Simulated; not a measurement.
{"formula": "K2CePuO4", "space_group": "P2/m", "property": "relaxed structure and formation energy", "method": {"name": "r²SCAN+U (U = 1 eV on Ce and 1 eV on Pu)", "program": "dft", "known_error": "On 18 oxides and halides of Np and Pu in our tests, each left out of the fit of its elements' energies, it missed measured formation enthalpies by 0.04 eV per atom on average, but, partly against estimated enthalpies, it put some halides 0.05 to 0.27 too low."}, "notes": ["A learned potential took the relaxation's first steps, and DFT finished it. No distortion of lower symmetry was looked for, except any that an order of spins or orbitals brings, so the crystal may be unstable against one.", "The values with spin–orbit coupling rest on a further run, with no atom moved and the spins started along c. All the others leave it out.", "The hull is built from a list of measured and predicted phases of these elements, in the same method. Most of those were relaxed by a learned potential and then loosely by DFT, which in a few left the potential's cell as it was.", "The energies of the metals with a U, and of O₂, F₂ and Cl₂, each have a shift that is fitted to measured formation enthalpies.", "The density takes Pu's mass number as 244.", "A label such as K1 counts that element's sites, in the structure's order.", "The formation energy is relative to bcc K, Ce's fitted energy, Pu's fitted energy and O₂'s fitted energy.", "Our list of phases has no other structure of this formula, so none was compared.", "The moments on plutonium are the spins alone, without the orbital moment, which opposes the spin and is usually as large or larger. The real moments on plutonium, and their order, may be quite different, or they may vanish. With five 5f electrons plutonium's real moment is about 1 μB at most, and with six it is zero, so a larger spin here doesn't mean a larger real moment.", "Plutonium has no stable isotope, so this crystal is radioactive.", "The electrons with a U may settle in several states, and this is the lowest that a search found in this cell. The moment on Ce is the spin alone, without the orbital moment, which opposes the spin and is usually larger.", "The formation energy isn't corrected for spin–orbit coupling.", "In our tests on UO₂, CeO₂ and CeF₃, the gap in r²SCAN+U was about 1 to 3 eV too narrow (against the measured gaps in Chen and Kaltsoyannis, J. Phys. Chem. C 126, 11426, 2022; Lukens et al., Chemical Science, 2023; and Itoh et al., Journal of Luminescence, 2009).", "r²SCAN+U can choose the wrong magnetic order, or give one to a crystal that really has none."], "caution": "Some of these results are doubtful; see the notes after them.", "values": {"formation_energy_eV_per_atom": -2.886, "energy_above_hull_meV_per_atom": 0, "band_gap_eV": 1.04, "gap_is_direct": true, "least_direct_gap_eV": 1.04, "density_g_per_cm3": 6.16, "volume_Å3_per_atom": 17.74, "magnetic_order": "ferromagnetic", "kind_of_order_is_decided_in_this_method": false, "net_moment_μB_per_formula_unit": 6.0, "band_gap_with_spin_orbit_eV": 0.98, "dimensions_of_bonding": 3, "is_polar": false, "nearest_neighbours_Å": {"Pu–O": 2.4, "Ce–O": 2.42, "K–O": 2.83}, "neighbours": {"K1": "6 O at 2.85 Å [KO₆ octahedron, angles 79 to 101°]", "K2": "6 O (4 at 2.83 and 2 at 2.84 Å) [KO₆ octahedron, angles 79 to 101°]", "Ce": "6 O (4 at 2.42 and 2 at 2.43 Å) [CeO₆ octahedron, angles 82 to 98°]", "Pu": "6 O (4 at 2.40 and 2 at 2.41 Å) [PuO₆ octahedron, angles 82 to 98°]", "O1": "1 Pu at 2.41 Å, 2 Ce at 2.42 Å and 3 K (2 at 2.83 and 1 at 2.85 Å)", "O2": "2 Pu at 2.40 Å, 1 Ce at 2.43 Å and 3 K (1 at 2.84 and 2 at 2.85 Å)"}, "shortest_distances_of_other_pairs_Å": {"K–K": 3.63, "Ce–Ce": 3.63, "Pu–Pu": 3.63, "Ce–Pu": 3.64, "K–Ce": 3.74, "K–Pu": 3.74}, "lowest_mixture_of_other_formulas": [{"formula": "KPuO2", "space_group": "R-3m", "share_of_atoms": 0.5, "formation_energy_eV_per_atom": -2.793, "structure_is_from": "Alexandria"}, {"formula": "KCeO2", "space_group": "R-3m", "share_of_atoms": 0.5, "formation_energy_eV_per_atom": -2.978, "structure_is_by_analogy": true}], "energy_above_that_mixture_meV_per_atom": -1}, "structure": {"cell": {"a": 6.309, "b": 3.625, "c": 6.559, "beta": 108.89}, "sites": [["K", "1a", 0, 0, 0], ["K", "1e", 0.5, 0.5, 0], ["Ce", "1f", 0, 0.5, 0.5], ["Pu", "1g", 0.5, 0, 0.5], ["O", "2m", 0.2331, 0, 0.6929], ["O", "2n", 0.2725, 0.5, 0.3096]], "relaxed_in": "r²SCAN+U (U = 1 eV on Ce and 1 eV on Pu)", "before_relaxation": {"source": "a calculated one from the Alexandria database", "space_group": "P2/m", "cell": {"a": 6.244, "b": 3.606, "c": 6.618, "beta": 108.34}, "sites": [["K", "1a", 0, 0, 0], ["K", "1e", 0.5, 0.5, 0], ["Ce", "1f", 0, 0.5, 0.5], ["Pu", "1g", 0.5, 0, 0.5], ["O", "2m", 0.2289, 0, 0.6899], ["O", "2n", 0.271, 0.5, 0.3123]]}}, "notes_on_the_results": {"notes": ["Through its 6 O, Ce shares edges with 2 Ce and 4 Pu. Through its 6 O, Pu shares edges with 4 Ce and 2 Pu. That count leaves out K.", "The magnetic order is undecided, since the lowest states are too close to rank with confidence.", "The gap depends on the order: in r²SCAN+U and on the same k-points, another state, with opposed spins and no net moment, has a gap that is 0.14 eV wider.", "Occupations of the f shells' natural orbitals, out of 1 for each spin, with U = 1 eV on Ce and 1 eV on Pu: Ce, majority 0.98, 0.05, 0.04, 0.03, 0.02, 0.01 × 2 and minority 0.03, 0.02 × 2, 0.01 × 3, 0.00; Pu, majority 0.99 × 3, 0.98 × 2, 0.10, 0.07 and minority 0.06, 0.04 × 2, 0.02 × 3, 0.00. These 5f orbitals are found without spin–orbit coupling, which would mix them, so the real states are combinations of them.", "The band gap is direct, at the zone-boundary point k = (0.5, 0.5, −0.5). Both edges of the gap belong to the majority spin. Here k is in the reciprocal axes of the conventional cell."]}, "run_times": {"relaxation_and_ground_state": ["The learned potential PET-OMat, first guess at the structure, which DFT may not use (8 atoms): 8 s on 4 vCPUs (AMD EPYC).", "r²SCAN+U single point, 19 runs (spin-polarised): from 18 s (8 atoms, 36 k-points, light settings) to 2.3 min (8 atoms, 250 k-points) on 4 vCPUs (Intel Xeon), summing to 14 min.", "r²SCAN+U single point, 3 runs (spin-polarised): from 39 s (16 atoms, 144 k-points) to 57 s (32 atoms, 18 k-points, light settings) on 16 vCPUs (Intel Xeon), summing to 2.4 min.", "r²SCAN+U search for the lowest filling of the orbitals, 2 runs (8 atoms, 16 k-points, spin-polarised, light settings): 16 to 57 s each on 4 vCPUs (Intel Xeon).", "r²SCAN+U relaxation (8 atoms, 140 k-points, spin-polarised, 6 steps): 73 s on 16 vCPUs (Intel Xeon).", "r²SCAN+U single point with band energies, 2 runs (8 atoms, 288 k-points, spin-polarised): 51 s (bands at 10 k-points) and 72 s (bands at 139 k-points) on 16 vCPUs (Intel Xeon).", "r²SCAN+U single point with band energies (8 atoms, 48 k-points, bands at 15 k-points, spin-polarised): 46 s on 4 vCPUs (Intel Xeon).", "r²SCAN+U+SOC single point with band energies (8 atoms, 48 k-points, bands at 15 k-points): 2.7 min on 16 vCPUs (Intel Xeon).", "Together these used 3.3 vCPU-hours."]}}